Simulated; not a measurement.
{"formula": "GaPSeS3", "space_group": "P1", "property": "point defect", "of": {"defect": "Mg on Ga's site"}, "method": {"name": "HSE06 supercell at one k-point, with the atoms held where r²SCAN left them after a search in PBEsol, and corrected for its size", "program": "VASP 6.6.1, with our DFT code for the band gap and the permittivities, and pydefect 0.10.1 for the correction", "known_error": "Only two deep acceptors' levels were checked, which were 0.06 and 0.13 eV deeper than measured; it binds localised holes less deeply than our study in r²SCAN, by up to 2 eV in the widest gaps."}, "notes": ["Charges from +3 to −1 were calculated, in a supercell of 48 atoms whose images lie 11.2 Å apart. There, at one mean-value k-point, away from Γ, VASP relaxed 19 defect structures with PBEsol, and then, with r²SCAN, the best at each charge that the defect held. A relaxation stops, often at its first step in the second functional, once it is predicted to gain under 4 meV more in the first or 8 meV in the second, and that gain is counted. One that runs out of steps may have up to 50 meV left. The size correction (after Kumagai and Oba) uses a static permittivity of 7.6 to 9.2 by axis.", "Only the nearest neighbours are listed, so longer bonds may be left out.", "The remaining notes are on the crystal's structure and ground state.", "The gap in r²SCAN is typically 20 to 30% too narrow, by our tests."], "caution": "Some of these results are doubtful; see the notes after them.", "structure": {"cell": {"a": 5.611, "b": 5.718, "c": 5.937, "alpha": 117.49, "beta": 118.06, "gamma": 90.1}, "sites": [["Ga", "1a", 0, 0, 0], ["P", "1a", 0.2567, 0.7616, 0.5057], ["Se", "1a", 0.8854, 0.4092, 0.2509], ["S", "1a", 0.1543, 0.0935, 0.7446], ["S", "1a", 0.3552, 0.8577, 0.2605], ["S", "1a", 0.5937, 0.6569, 0.7444]], "relaxed_in": "r²SCAN", "starting_structure": "a calculated one from the Open Quantum Materials Database"}, "values": {"host_band_gap_eV": 3.14, "stable_charges": [0, -1], "further_charges_may_be_stable": true, "transition_levels": [{"charges": "0/-1", "above_valence_band_eV": null, "below_conduction_band_eV": null}]}, "ground_state": {"method": "r²SCAN", "program": "our DFT code", "energy_above_hull_meV_per_atom": 3, "magnetic_order": "none"}, "notes_on_the_results": {"notes": ["VASP then ran HSE06 on two of the defect's structures and on the perfect cell, with the atoms held. Those are the states that were stable in r²SCAN or might become so, and the hybrid hasn't tested any other charge. The valence-band top is the perfect cell's highest level, moved by r²SCAN's step from its k-point to the true top, and the gap of 3.1 eV is HSE06's by our DFT code.", "As the Fermi level rises through the gap, the defect's charge goes from 0 to −1. (0/−1) isn't settled: at a charge of 0, the study in r²SCAN, with self-interaction taken out, traps its hole, and the hybrid binds it less than that study does, and by under 0.6 eV if at all, on a structure from that study. It isn't known whether the defect can turn positive.", "Counting from the valence-band top, the study from r²SCAN's energies, in the same gap, has (0/−1) at 0.74 eV. That study's energy at a charge of 0 isn't plain r²SCAN's, whose self-interaction tends to spread a carrier. The trapped hole's energy is taken from its orbital, as calculated in the same structure without that carrier.", "At a charge of −1, it has 3 S at 2.43 Å and 1 Se at 2.55 Å, where Ga had 3 S at 2.31 Å and 1 Se at 2.41 Å.", "With self-interaction taken out, the study in r²SCAN traps a hole 0.74 eV from the valence-band top, at a charge of 0. Methods can differ by half an eV or more on such a carrier, even on one structure.", "These further numbers aren't settled. A state at a charge of 0 isn't counted, since a carrier is bound less than in r²SCAN with its self-interaction taken out. If it is counted, then by HSE06's own states, at 0 and −1, (0/−1) lies 0.41 eV above the valence-band top.", "No starting structure put a second hole into the first one's distortion, so a state with two may lie lower than any here, which would deepen its level or add one.", "HSE06 often makes so wide a gap too narrow, by a few tenths of an eV or, in the widest, by over 2 eV, so levels may lie further from one edge or both than is given, and one just inside the true gap may be missed."]}, "run_times": {"this_property": ["Our DFT code, r²SCAN single point (6 atoms, 4×4×4 k-mesh): 14 s on 4 vCPUs (Intel Xeon).", "Our DFT code, HSE06 single point with band energies (6 atoms, 4×4×4 k-mesh, bands at 2 k-points): 35 s on 16 vCPUs (AMD EPYC).", "Our DFT code, r²SCAN single point with band energies (6 atoms, 5×5×5 k-mesh, bands at 4 k-points): 23 s on 4 vCPUs (Intel Xeon).", "Our DFT code, r²SCAN DFPT Γ-point phonons, permittivity and Born charges with their ground state (6 atoms, 120 k-points, further k-points of its own for the field's response): 30 s on 16 vCPUs (AMD EPYC).", "pydefect, finite-size charge corrections, 29 runs: 2 to 4 s each on 4 vCPUs, summing to 82 s.", "Its runs, timed or not, include those on the perfect crystal, and the semilocal search for the defect's structures."]}}